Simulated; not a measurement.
{"formula": "Pt2CuAu6", "space_group": "C2/m", "property": "plasma frequency and Fermi velocity", "method": {"name": "r²SCAN", "program": "The DFT code and BoltzTraP2 26.3.1", "known_error": "In our tests on 28 metals, its plasma frequencies missed the measured ones by 13% in the median and were mostly too high, most of all in the magnets Fe and FeSn, at 1.7 and 2.6 times the measured."}, "notes": ["BoltzTraP2 interpolated the bands from 2896 irreducible k-points. The sums over the Fermi surface are at 300 K, without spin–orbit coupling. The plasma frequency is Drude's, unscreened. All electrons are taken to have one mean free path λ, which isn't calculated. Correlations that make electrons heavier are left out."], "values": {"plasma_frequency_eV": 6.3, "rms_fermi_velocity_1e5_m_per_s": 8.44, "resistivity_times_mean_free_path_1e-16_ohm_m2": 11.1, "lowest_plasma_frequency_eV": 6.08, "highest_plasma_frequency_eV": 6.62, "resistivity_times_mean_free_path_along_best_axis_1e-16_ohm_m2": 10.4, "resistivity_times_mean_free_path_along_worst_axis_1e-16_ohm_m2": 12.3}, "structure": {"cell": {"a": 8.924, "b": 4.046, "c": 8.553, "beta": 107.45}, "sites": [["Pt", "4i", 0.3348, 0, 0.4466], ["Cu", "2a", 0, 0, 0], ["Au", "4i", 0.002, 0, 0.3312], ["Au", "4i", 0.3339, 0, 0.78], ["Au", "4i", 0.3348, 0, 0.1076]], "relaxed_in": "r²SCAN", "starting_structure": "a calculated one from the Alexandria database"}, "ground_state": {"method": "r²SCAN", "program": "dft", "energy_above_hull_meV_per_atom": 59, "magnetic_order": "none"}, "notes_on_the_results": {"notes": ["The plasma frequency is 6.62 eV at 7° from c, 6.18 at 7° from the normal to the bc plane and 6.08 along b, with a root mean square of 6.30. On their own k-mesh, these sums have 0.35 states per eV and atom at the Fermi level.", "The resistivity times λ is 10.4 × 10⁻¹⁶ Ω m² at 8° from c, 10.8 at 8° from the normal to the bc plane and 12.3 along b, with a harmonic mean of 11.1."]}, "run_times": {"this_property": ["r²SCAN single point with band energies, 10 runs (9 atoms, 300 k-points): from 9 s (bands at 163 k-points) to 47 s (bands at 966 k-points) on 16 vCPUs, summing to 4.7 min.", "BoltzTraP2, band interpolation and Boltzmann transport, 4 runs (9 atoms): from 8 s (5 bands, 163 irreducible k-points) to 44 s (6 bands, 2,896 irreducible k-points) on 4 vCPUs (AMD EPYC), summing to 76 s.", "Together these used 81 vCPU-minutes."]}}